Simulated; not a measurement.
{"formula": "C6H7N3OS", "space_group": "P-1", "property": "spin–orbit splittings at the band edges", "method": {"name": "r²SCAN with spin–orbit coupling", "program": "dft", "known_error": "In our tests on 11 semiconductors with no atom heavier than tellurium, r²SCAN's split-off energies were typically 5% under the measured ones (in Carrier and Wei, arXiv:cond-mat/0403409), while its gaps are usually too narrow, and its spin splittings have had only one test against measurement (Sakano et al., arXiv:1205.3005)."}, "notes": ["The bands, and so the gap, were made self-consistent with spin–orbit coupling, with no atom moved.", "The crystal has an inversion, which with time reversal keeps every level twofold, so no band's spins are split.", "Coordinates of k are in the reciprocal axes of the conventional cell.", "The remaining notes are on the crystal's structure and ground state.", "In a crystal of molecules, the gap in r²SCAN+rVV10 was typically 35 to 45% narrower than by G₀W₀ in our tests."], "structure": {"cell": {"a": 6.814, "b": 7.404, "c": 7.681, "alpha": 89.92, "beta": 65.12, "gamma": 73.35}, "sites": [["C", "2i", -0.0147, 0.1217, 0.2319], ["C", "2i", 0.0492, 0.551, 0.7508], ["C", "2i", 0.048, 0.2693, 0.1406], ["C", "2i", 0.201, 0.5187, 0.5556], ["C", "2i", 0.2535, 0.6761, 0.4598], ["C", "2i", 0.296, 0.3158, 0.4654], ["H", "2i", -0.0059, 0.5701, 0.1833], ["H", "2i", 0.0474, -0.0232, 0.1614], ["H", "2i", 0.1689, 0.2448, -0.0103], ["H", "2i", 0.2054, 0.9621, 0.5201], ["H", "2i", 0.4133, 0.9998, 0.7114], ["H", "2i", 0.4405, 0.0361, 0.1648], ["H", "2i", 0.4936, 0.3768, 0.2002], ["O", "2i", 0.2365, 0.1905, 0.5644], ["N", "2i", 0.1588, 0.8473, 0.5788], ["N", "2i", 0.4446, 0.9181, 0.8099], ["N", "2i", 0.4496, 0.2712, 0.2796], ["S", "2i", 0.4097, 0.679, 0.2212]], "relaxed_in": "r²SCAN+rVV10", "starting_structure": "a measured one from the Crystallography Open Database"}, "values": {"r²SCAN_gap_without_the_coupling_eV": 2.37, "r²SCAN_gap_with_the_coupling_eV": 2.37, "valence_top_at": "zone-boundary point k = (0.5, 0.5, 0.5)", "conduction_bottom_at": "near k = (0.38, −0.04, 0.29)", "valence_spin_splitting_meV": 0, "valence_spin_splitting_coefficient_α_eV_Å": 0, "conduction_spin_splitting_meV": 0, "conduction_spin_splitting_coefficient_α_eV_Å": 0}, "ground_state": {"method": "r²SCAN+rVV10", "program": "dft", "energy_above_hull_meV_per_atom": 210, "magnetic_order": "none"}, "notes_on_the_results": {"notes": ["Without the coupling, neither edge is a threefold level that lies clear of the other bands, so no split-off energy is given.", "The remaining notes are on the crystal's structure and ground state.", "Its volume ends 5% smaller than in the measured structure from which it began. The calculation leaves out thermal and zero-point expansion."]}, "run_times": {"this_property": ["r²SCAN single point, 2 runs (36 atoms): 6 s (36 k-points) and 12 s (120 k-points) on 16 vCPUs (AMD EPYC).", "r²SCAN single point with band energies, 4 runs (36 atoms, 36 k-points): from 9 s (bands at 15 k-points) to 13 s (bands at 90 k-points) on 16 vCPUs (AMD EPYC), summing to 42 s.", "r²SCAN+SOC single point with band energies (36 atoms, 36 k-points, with a search for the band edges over many further k-points): 22 s on 16 vCPUs (AMD EPYC).", "Together these used 22 vCPU-minutes."]}}